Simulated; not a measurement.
{"formula": "Cs2HgTe2", "space_group": "I4/mmm", "property": "Bader charges", "method": {"name": "r²SCAN+rVV10, with Bader's analysis of the density", "program": "our DFT code", "known_error": "In our tests on over 100 crystals, our DFT code's and VASP's mean charges of an element differed by 0.01 e in the median, and by about 0.3 e at most, in perchlorates, where our DFT code's match a calculation with all the electrons."}, "notes": ["A Bader charge is not an oxidation state: in a salt it's usually smaller, and in an alloy it also counts how the atoms share the space.", "Our own script averages the atoms' charges, and gives any maximum of the density on a bond between two like atoms of a non-metal or metalloid to those atoms.", "The values leave out spin–orbit coupling.", "The remaining notes are on the crystal's structure and ground state.", "The gap in r²SCAN+rVV10 is typically 20 to 30% too narrow, by our tests.", "With spin–orbit coupling a gap in r²SCAN+rVV10 is usually too narrow, so it needn't be nearer the real one than the gap without."], "caution": "The crystal's structure or ground state is in some doubt; see the notes after the results.", "structure": {"cell": {"a": 5.493, "c": 18.121}, "sites": [["Cs", "4e", 0, 0, 0.3516], ["Hg", "2a", 0, 0, 0], ["Te", "4e", 0, 0, 0.1437]], "relaxed_in": "r²SCAN+rVV10", "starting_structure": "a calculated one, made by putting other elements into a structure from the Materials Project or the Crystallography Open Database and relaxing it with the learned potential PET-OMat"}, "values": {"mean_charges_e": {"Cs": 0.79, "Hg": -0.03, "Te": -0.78}, "mean_basin_volumes_Å3": {"Cs": 43.5, "Hg": 41.9, "Te": 60.5}}, "ground_state": {"method": "r²SCAN+rVV10", "program": "our DFT code", "energy_above_hull_meV_per_atom": 80, "magnetic_order": "none"}, "notes_on_the_results": {"notes": ["The basins leave out 9% of the cell, where the density is under 0.001 electrons per bohr³.", "The remaining notes are on the crystal's structure and ground state.", "The crystal lies 80 meV per atom above another structure of this formula, one from our own calculations in space group Ibam."]}, "run_times": {"this_property": ["Our DFT code, r²SCAN+rVV10 single point with Bader charges (5 atoms, 147 k-points): 10 s on 4 vCPUs (Intel Xeon)."]}}